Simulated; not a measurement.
{"series": "The coherent twin boundary on (1 1 1) in zinc-blende CdTe, by normal strain", "what_changes": "the normal strain", "about": "These values are gathered from the members' own records, and the series may have further members that aren't given here. A pair of members is compared in the methods that have both. The methods disagree on it if two put it in opposite orders, each by more than any stated margin, and it's otherwise too close to tell if one is within that margin. Signs are counted likewise. A percentage is null where the mean size is within the margin. Agreement between methods doesn't show that they're right.", "quantities": [{"quantity": "the fault's energy, in mJ/m²", "methods_and_checks": [{"for": ["−3% of normal strain", "+3% of normal strain"], "about": "r²SCAN relaxed a member in the DFT code, with plane waves and PAW, and any other functional is a single point on that structure, scaled to its own volume but for HSE06 and TASK. The strain lies along the normal, with the plane's lattice held. Every functional's energy is at r²SCAN's constant normal stress, and counts the work done against that, which is most of the strain's effect, so their agreement on it says little. Against measured intrinsic, I2 and single Shockley faults in 20 semiconductors, the median error was 10% (6 mJ/m²) in r²SCAN, 11% in HSE06, 18% in PBEsol and 29% in LDA. r²SCAN missed by a factor of 1.7 to 4.6 in ZnO, where it was low, and in GaN, InN, BeO, ZnS and ZnSe, where it was high. Other stackings' energies weren't checked. The effect of strain or of carriers hasn't been checked against measurements."}, {"for": ["none"], "about": "r²SCAN relaxed a member in the DFT code, with plane waves and PAW, and any other functional is a single point on that structure, scaled to its own volume but for HSE06 and TASK. Against measured intrinsic, I2 and single Shockley faults in 20 semiconductors, the median error was 10% (6 mJ/m²) in r²SCAN, 11% in HSE06, 18% in PBEsol and 29% in LDA. r²SCAN missed by a factor of 1.7 to 4.6 in ZnO, where it was low, and in GaN, InN, BeO, ZnS and ZnSe, where it was high. Other stackings' energies weren't checked."}], "members": [{"member": "−3% of normal strain", "r2SCAN": 6.8, "HSE06": 6.2, "PBEsol": 7.9, "LDA": 9.3}, {"member": "none", "r2SCAN": 4.6, "HSE06": 4.6, "PBEsol": 5.9, "LDA": 7.1}, {"member": "+3% of normal strain", "r2SCAN": 3.2, "HSE06": 3.4, "PBEsol": 4.6, "LDA": 5.7}], "agreement": {"margin": 2.0, "all methods": {"on_each_member's_sign": {"agree": 3, "disagree": 0}, "on_each_pair's_order": {"agree": 1, "disagree": 0, "too_close_to_tell": 2}}, "HSE06 against r2SCAN": {"on_each_member's_sign": {"agree": 3, "disagree": 0}, "on_each_pair's_order": {"agree": 1, "disagree": 0, "too_close_to_tell": 2}, "mean_difference": -0.133, "mean_absolute_difference_as_percent_of_the_mean_size": 5.5, "mean_absolute_difference_in_changes_between_members_as_percent_of_their_mean_size": 22.2}, "PBEsol against r2SCAN": {"on_each_member's_sign": {"agree": 3, "disagree": 0}, "on_each_pair's_order": {"agree": 1, "disagree": 0, "too_close_to_tell": 2}, "mean_difference": 1.27, "mean_absolute_difference_as_percent_of_the_mean_size": 26.0, "mean_absolute_difference_in_changes_between_members_as_percent_of_their_mean_size": 8.3}, "LDA against r2SCAN": {"on_each_member's_sign": {"agree": 3, "disagree": 0}, "on_each_pair's_order": {"agree": 2, "disagree": 0, "too_close_to_tell": 1}, "mean_difference": 2.5, "mean_absolute_difference_as_percent_of_the_mean_size": 51.4, "mean_absolute_difference_in_changes_between_members_as_percent_of_their_mean_size": 0.0}}}, {"quantity": "the narrowing of the gap in the repeated cell, in eV", "methods_and_checks": [{"for": ["−3% of normal strain", "+3% of normal strain"], "about": "Repeating the fault confines an edge that it doesn't bind, which lessens a narrowing or makes it negative. A lone fault has no such part. r²SCAN relaxed a member in the DFT code, with plane waves and PAW, and any other functional is a single point on that structure, scaled to its own volume but for HSE06 and TASK. Against 12 measured falls of an exciton's energy at stacking faults, HSE06's narrowing had a median error of 23% (0.03 eV). It was within 15% for six of seven faults in 4H-SiC and 78% too large for the (4,1) fault, and 31 to 52% too small in GaN, ZnO and GaAs. Other boundaries' levels weren't checked. Cells half as long again moved five narrowings by 0.02 eV (14%) on average, and more than doubled 3C-SiC's, which is polar. The effect of strain or of carriers hasn't been checked against measurements."}, {"for": ["none"], "about": "Repeating the fault confines an edge that it doesn't bind, which lessens a narrowing or makes it negative. A lone fault has no such part. r²SCAN relaxed a member in the DFT code, with plane waves and PAW, and any other functional is a single point on that structure, scaled to its own volume but for HSE06 and TASK. Against 12 measured falls of an exciton's energy at stacking faults, HSE06's narrowing had a median error of 23% (0.03 eV). It was within 15% for six of seven faults in 4H-SiC and 78% too large for the (4,1) fault, and 31 to 52% too small in GaN, ZnO and GaAs. Other boundaries' levels weren't checked. Cells half as long again moved five narrowings by 0.02 eV (14%) on average, and more than doubled 3C-SiC's, which is polar."}], "members": [{"member": "−3% of normal strain", "HSE06": -0.012, "r2SCAN": -0.013, "TASK": -0.013}, {"member": "none", "HSE06": -0.004, "r2SCAN": -0.004, "TASK": -0.005}, {"member": "+3% of normal strain", "HSE06": -0.002, "r2SCAN": -0.003, "TASK": -0.003}], "agreement": {"margin": 0.01, "all methods": {"on_each_member's_sign": {"agree": 1, "disagree": 0, "too_close_to_tell": 2}, "on_each_pair's_order": {"agree": 0, "disagree": 0, "too_close_to_tell": 3}}, "r2SCAN against HSE06": {"on_each_member's_sign": {"agree": 1, "disagree": 0, "too_close_to_tell": 2}, "on_each_pair's_order": {"agree": 0, "disagree": 0, "too_close_to_tell": 3}, "mean_difference": -0.000667, "mean_absolute_difference_as_percent_of_the_mean_size": null, "mean_absolute_difference_in_changes_between_members_as_percent_of_their_mean_size": null}, "TASK against HSE06": {"on_each_member's_sign": {"agree": 1, "disagree": 0, "too_close_to_tell": 2}, "on_each_pair's_order": {"agree": 0, "disagree": 0, "too_close_to_tell": 3}, "mean_difference": -0.001, "mean_absolute_difference_as_percent_of_the_mean_size": null, "mean_absolute_difference_in_changes_between_members_as_percent_of_their_mean_size": null}}}]}